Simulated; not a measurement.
{"formula": "ErBiW2O9", "space_group": "Pnma", "property": "relaxed structure and ground state", "method": {"name": "PBE", "program": "VASP 6.6.1", "in_general": "The crystal is relaxed with density functional theory in VASP, a plane-wave PAW code, using PBE, a GGA functional, with spin. DFT starts from a learned potential's guess (PET-MAD or PET-OMat) where that lies near the starting structure, and from the starting structure too where the guess goes far. A few collinear magnetic orders are tried wherever a moment survives, and the relaxation keeps the starting symmetry unless such an order lowers it. All this is at 0 K, for perfectly ordered crystals, without zero-point energy, spin–orbit coupling, a Hubbard U or long-range dispersion forces. VASP gives the energies, forces and stresses, and our own optimiser moves the atoms and the cell, with the stress corrected for the finite cutoff.", "caveats": ["Holding 4f in the core can leave false steps in formation energy against La and Lu, which keep it in the valence. We haven't measured them in PBE. A frozen 4f shell overstates the lanthanides' contraction. In our r²SCAN tests against measured cells, insulators' volumes were typically 2% too large with Pr or Nd and 1 to 2% too small with Dy to Tm, against 0.5% too large with Y, La or Lu.", "Spin–orbit coupling, which is left out, may narrow this gap. In our tests on 266 insulators with bismuth, pooled over methods from PBE and r²SCAN to hybrids and G₀W₀, it took 0.45 eV off the gap in the median, and up to 1.7.", "Our PAW files hold the 4f electrons of Er in the core, as those of a trivalent ion, so its 4f moments and levels are left out unless a method treats that shell by name."]}, "notes": ["Er is calculated as trivalent, with its 4f electrons held in the core, so their moment and levels are left out.", "Holding 4f in the core can leave false steps in formation energy against La and Lu, which keep it in the valence. We haven't measured them in PBE. A frozen 4f shell overstates the lanthanides' contraction. In our r²SCAN tests against measured cells, insulators' volumes were typically 2% too large with Pr or Nd and 1 to 2% too small with Dy to Tm, against 0.5% too large with Y, La or Lu."], "structure": {"cell": {"a": 32.357, "b": 5.696, "c": 3.959}, "sites": [["Er", "4c", 0.1682, 0.25, 0.2385], ["Bi", "4c", 0.0265, 0.25, 0.7779], ["W", "4c", 0.2933, 0.25, 0.2972], ["W", "4c", 0.4191, 0.25, 0.7888], ["O", "4c", 0.2387, 0.25, 0.2319], ["O", "4c", 0.297, 0.25, 0.7501], ["O", "4c", 0.4251, 0.25, 0.2448], ["O", "8d", 0.0301, 0.521, 0.2394], ["O", "8d", 0.1149, 0.5024, 0.2385], ["O", "8d", 0.1795, 0.0281, 0.7341]], "relaxed_in": "PBE", "starting_structure": "a calculated one from the Materials Project", "before_relaxation": {"space_group": "Pnma", "cell": {"a": 32.713, "b": 5.749, "c": 3.916}, "sites": [["Er", "4c", 0.1672, 0.25, 0.2399], ["Bi", "4c", 0.0267, 0.25, 0.7732], ["W", "4c", 0.2934, 0.25, 0.2684], ["W", "4c", 0.42, 0.25, 0.7629], ["O", "4c", 0.2382, 0.25, 0.2359], ["O", "4c", 0.2977, 0.25, 0.7479], ["O", "4c", 0.4267, 0.25, 0.2486], ["O", "8d", 0.0294, 0.5198, 0.2442], ["O", "8d", 0.1143, 0.5002, 0.2429], ["O", "8d", 0.1787, 0.0309, 0.7379]]}}, "values": {"volume_Å3_per_atom": 14.03, "density_g_per_cm3": 8.08, "formation_energy_eV_per_atom": -2.324, "band_gap_eV": 2.83, "least_direct_gap_eV": 3.11, "magnetic_order_without_4f_moments": "none"}, "notes_on_the_results": {"notes": ["Relaxed ErBiW₂O₉: space group Pnma, 52 atoms in the primitive cell, 14.03 Å³ per atom, 8.08 g/cm³", "Neighbours: Er has 7 O at 2.24 to 2.39 Å [2 more O at 3.06 Å]. Bi has 6 O (2 at 2.25, 2 at 2.39 and 2 at 2.63 Å). W1 has 5 O (4 at 1.79 to 1.83 and 1 at 2.17 Å) [WO₅ trigonal bipyramid]. W2 has 6 O (3 at 1.80 to 1.82 and 3 at 2.11 to 2.16 Å) [WO₆ octahedron, uneven bonds, angles 76 to 103°]. O1 and O5 have 1 W at 1.79 to 1.80 Å and 1 Er at 2.24 to 2.28 Å. O2 and O3 have 2 W (1 at 1.80 to 1.82 and 1 at 2.16 to 2.17 Å) (169 to 173° apart). O4 has 1 W at 2.11 Å and 3 Bi (1 at 2.25, 1 at 2.39 and 1 at 2.63 Å). O6 has 1 W at 1.83 Å and 2 Er at 2.36 and 2.39 Å. The shortest Bi–W distance is 3.49 Å, Er–W 3.57 Å, Bi–Bi 3.76 Å, Er–Er 3.96 Å and W–W 3.96 Å.", "Formation energy: −2.324 eV per atom, from hcp Er (space group P6_3/mmc), rhombohedral Bi (space group R-3m), bcc W (space group Im-3m) and O₂ molecules.", "Magnetism: no moments survive from a start with parallel spins. Er's 4f moment is left out, since its 4f electrons are held in the core.", "Band gap (PBE): 2.83 eV, indirect, from a point near k = (0, 0.42, 0.5) to Γ. The least direct gap is 3.11 eV, at a point near k = (0.05, 0, 0.44). Spin–orbit coupling, which is left out, may narrow this gap. In our tests on 266 insulators with bismuth, pooled over methods from PBE and r²SCAN to hybrids and G₀W₀, it took 0.45 eV off the gap in the median, and up to 1.7. Here k is in the reciprocal axes of the conventional cell."]}, "run_times": {"this_calculation": ["The learned potential PET-OMat, first guess at the structure, which DFT may not use (52 atoms): 13 s on 4 vCPUs (AMD EPYC).", "VASP, PBE single point, 2 runs (52 atoms): 19 min (36 k-points) and 20 min (18 k-points, spin-polarised, light settings) on 32 vCPUs (AMD EPYC).", "The learned potential PET-OMat, finite-difference Hessian to precondition DFT's relaxation (52 atoms): 18 s on 4 vCPUs (AMD EPYC).", "VASP, PBE relaxation (52 atoms, 18 k-points, 8 steps): 70 min on 32 vCPUs (AMD EPYC).", "VASP, PBE single point with band energies (52 atoms, 20 k-points, bands at 122 k-points): 2.3 h on 32 vCPUs (AMD EPYC).", "Together these used 132 vCPU-hours."]}}